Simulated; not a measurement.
{"formula": "Al4(P2S6)3", "space_group": "C2", "property": "point defect", "of": {"defect": "S vacancy", "site": ["S", "4c", 0.0773, 0.0158, 0.7556]}, "method": {"name": "r²SCAN+rVV10 supercell at one k-point, searched from several starting structures in PBEsol, corrected for its size, and set against HSE06's band edges", "program": "VASP 6.6.1, with our DFT code for the band edges and the permittivity, and pydefect 0.10.1 for the correction", "known_error": "Seven anion vacancies' levels were 0.6 eV from measured ones on average; formation energies were 0.5 eV off for Schottky and Frenkel pairs, nearly all in halides, and a like calculation of neutral oxygen vacancies was 0.8 eV off."}, "notes": ["The remaining notes are on the crystal's structure and ground state.", "The gap in r²SCAN+rVV10 is typically 20 to 30% too narrow, by our tests."], "caution": "Some of these results are doubtful; see the notes after them.", "values": {"host_band_gap_eV": 3.21, "stable_charges": [1, 0], "further_charges_may_be_stable": true, "transition_levels": [{"charges": "+1/0", "above_valence_band_eV": 0.48, "below_conduction_band_eV": 2.72}], "formation_energy_with_fermi_level_at_valence_band_top_eV": {"+2": 0.09, "+1": 0.08, "0": 0.56}, "formation_energy_with_fermi_level_in_mid_gap_eV": 0.56, "growth_for_these_energies": {"favours_the_defect": "most", "chemical_potentials_from_elements_at_0_K_eV": {"S": -0.42}, "in_equilibrium_with": ["elemental P", "solid Al₂S₃ from the Materials Project"]}, "opposite_growth": {"chemical_potentials_from_elements_at_0_K_eV": {"S": -0.12}, "in_equilibrium_with": ["solid AlPS₄ (structure by analogy)", "solid Al₂P₄S₁₃ (structure by analogy)"], "adds_to_formation_energy_eV": 0.31}, "unpaired_electrons": {"+1": 1, "0": 0}}, "structure": {"cell": {"a": 17.579, "b": 10.152, "c": 6.72, "beta": 106.93}, "sites": [["Al", "2a", 0, 0, 0], ["Al", "2a", 0, 0.3489, 0], ["Al", "4c", 0.1741, 0.5222, 0.0011], ["P", "4c", 0.015, 0.6827, 0.1686], ["P", "4c", 0.1462, 0.1757, 0.8327], ["P", "4c", 0.1881, 0.1874, 0.1693], ["S", "4c", 0.08, 0.8466, 0.2535], ["S", "4c", 0.0773, 0.0158, 0.7556], ["S", "4c", 0.0784, 0.1773, 0.2327], ["S", "4c", 0.0853, 0.5127, 0.2326], ["S", "4c", 0.087, 0.6712, 0.7557], ["S", "4c", 0.0859, 0.3555, 0.7675], ["S", "4c", 0.246, 0.3584, 0.2469], ["S", "4c", 0.2467, 0.1782, 0.7478], ["S", "4c", 0.2485, 0.5214, 0.7483]], "relaxed_in": "r²SCAN+rVV10", "starting_structure": "a calculated one from the Materials Project"}, "ground_state": {"method": "r²SCAN+rVV10", "program": "our DFT code", "energy_above_hull_meV_per_atom": 0, "magnetic_order": "none"}, "notes_on_the_results": {"notes": ["Charges from +2 to −2 were calculated, in a supercell of 56 atoms whose images lie 10.2 Å apart. There, at one mean-value k-point, away from Γ, VASP relaxed 17 defect structures with PBEsol, and then, with r²SCAN+rVV10, the best at each charge that the defect held. A relaxation stops, often at its first step in the second functional, once it is predicted to gain under 4 meV more in the first or 8 meV in the second, and that gain is counted. One that runs out of steps may have up to 50 meV left. The size correction (after Kumagai and Oba) uses a static permittivity of 4.6 to 11.2 by axis. Of three sites it is on the one that is lowest at a charge of 0, by 0.06 and 0.87 eV in PBEsol. Its other charges were started only there, and on another site its levels may differ. Of the nine sites that S has, only three were calculated.", "Aligned by the mean electrostatic potential, HSE06's valence-band top lies 0.43 eV below r²SCAN+rVV10's, and its conduction-band bottom 0.21 eV above r²SCAN+rVV10's, whose gap is 2.57 eV with the supercell's settings. Unless it is said below, a deep level stays put while those edges move, so its depth changes by that edge's shift.", "At a charge of 0, its nearest P (at first 2.00 Å away) moves about 0.25 Å inwards, and its nearest Al (at first 2.42 Å away) moves about 0.4 Å outwards. At a charge of +1, with one unpaired electron and 56% of the atoms' spin on one S and one P, its nearest P (at first 2.00 Å away) moves about 0.05 Å inwards, and its nearest Al (at first 2.42 Å away) moves about 0.4 Å outwards. At a charge of −2, its nearest P (at first 2.00 Å away) moves about 0.15 Å inwards, and its nearest Al (at first 2.42 Å away) moves about 0.3 Å outwards.", "The following capture's numbers are only for information, and aren't settled, since the energy of one of its two charges isn't. At a charge of −2 the defect can capture a hole from the valence-band top, which frees 2.26 eV. The atoms then move, by 4.4 amu^½ Å in mass-weighted distance, and give 0.56 eV to phonons, so the emission peaks at 1.70 eV. Of that relaxation, 0.04 eV is the correction for the cell's size, mostly for the ions' polarisation beyond it. The motion and its forces are only those within the cell. By the forces that set off that motion, the phonons' mean energy is 28 meV, and so the Huang–Rhys factor is 20. That makes the band 0.29 eV wide at half its height in the cold, and 0.42 eV at 300 K. The two states' parabolas cross 1.3 eV up, which is the classical barrier to capture without light. Any error in HSE06's gap passes into these energies. This capture is at the level (−1/−2), 2.26 eV above the valence-band top and 0.95 eV below the conduction-band bottom. That isn't among the levels above, since the state at a charge of −1 misses being stable by 0.21 eV where it comes nearest. In that state, with one unpaired electron and 76% of the atoms' spin on one P and two S, its nearest P (at first 2.00 Å away) moves about 0.2 Å inwards, and its nearest Al (at first 2.42 Å away) moves about 0.3 Å outwards.", "At a charge of −2, but for the move of the conduction-band bottom to HSE06's, electrons are bound hardly more deeply than in the perfect crystal, if at all, and may lie on the host. So that charge isn't counted. Whether a charge more negative than 0 is stable isn't known, since that turns on an energy that this method can't give.", "These numbers aren't settled, and are only for information. With the Fermi level at the valence-band top, the formation energy came out at 3.25 eV at a charge of −1 and 5.51 eV at −2. Counted from the valence-band top, the runs put the level (0/−2) at 2.48 eV.", "HSE06 often makes so wide a gap too narrow, by a few tenths of an eV or, in the widest, by over 2 eV, so levels may lie further from one edge or both than is given, and one just inside the true gap may be missed. The edges' error also passes into the formation energies of charged states, and of those with a shallow or localised carrier."]}, "run_times": {"this_property": ["Our DFT code, r²SCAN single point (28 atoms, 24 k-points): 21 s on 4 vCPUs (AMD EPYC).", "Our DFT code, r²SCAN single point (28 atoms, 60 k-points): 12 s on 16 vCPUs (AMD EPYC).", "Our DFT code, r²SCAN single point with band energies, 3 runs (28 atoms): from 12 s (24 k-points, bands at 17 k-points) to 31 s (24 k-points, bands at 67 k-points) on 16 vCPUs (AMD EPYC), summing to 55 s.", "Our DFT code, HSE06 single point with band energies (28 atoms, 30 k-points, bands at 3 k-points): 3.5 min on 32 vCPUs (AMD EPYC).", "Our DFT code, r²SCAN DFPT Γ-point phonons, permittivity and Born charges with their ground state (28 atoms, 32 k-points, further k-points of its own for the field's response): 3.2 min on 16 vCPUs (AMD EPYC).", "pydefect, finite-size charge corrections, 18 runs: 2 to 3 s each on 4 vCPUs, summing to 42 s.", "Its runs, timed or not, include those on the perfect crystal, and any on an element, but not those behind its hull of competing phases."]}}